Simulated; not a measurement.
{"formula": "C12H11NO3", "space_group": "P-1", "property": "refractive index and optical absorption", "method": {"name": "r²SCAN+rVV10 by independent particles, moved to HSE06's gap, without excitons, local fields, phonons or spin–orbit coupling", "program": "dft", "known_error": "In our tests on three crystals of molecules or rare-gas atoms the refractive index was 6 to 9% too high, partly because their relaxed cells are denser than the measured ones."}, "notes": ["Local fields, which are strong in a molecule or a molecular ion, would lower the index most along its bonds, and can halve the birefringence, though they hardly changed a carbonate's.", "The onsets rest on HSE06's gap, which is too narrow in such crystals, and leave out excitons, which lower a real edge and so take back much of that error, or reverse it. In our two tests, that gap lay 0.3 and 0.4 eV above the measured edge of absorption.", "The remaining notes are on the crystal's structure and ground state.", "In a crystal of molecules, the gap in r²SCAN+rVV10 was typically 35 to 45% narrower than by G₀W₀ in our tests."], "values": {"refractive_index_at_long_wavelengths": 1.83, "electronic_permittivity": 3.36, "refractive_index_at_589_nm": 1.9, "refractive_index_at_589_nm_by_polarisation": {"at 19° from b": 1.55, "nearly perpendicular to the bc plane": 1.95, "at 30° from c": 2.15}, "birefringence_at_long_wavelengths": 0.499, "birefringence_at_589_nm": 0.599, "abbe_number": 15, "onset_of_direct_absorption_at_1_per_μm_eV": 3.66, "onset_above_band_gap_eV": 0.0, "onset_of_direct_absorption_at_10_per_μm_eV": 3.68, "direct_absorption_at_589_nm_per_μm": 0, "efficiency_of_an_ideal_solar_cell_0.5_μm_thick_by_direct_absorption_percent": 0.7}, "structure": {"cell": {"a": 6.503, "b": 6.978, "c": 11.154, "alpha": 102.86, "beta": 98.59, "gamma": 101.73}, "sites": [["C", "2i", 0.0312, 0.0602, 0.3624], ["C", "2i", 0.0524, 0.4887, 0.2869], ["C", "2i", 0.0588, 0.0606, 0.7581], ["C", "2i", 0.071, 0.7136, 0.9351], ["C", "2i", 0.0725, 0.8959, 0.1555], ["C", "2i", 0.0951, 0.4124, 0.1709], ["C", "2i", 0.2199, 0.6058, 0.3982], ["C", "2i", 0.2518, 0.1383, 0.4007], ["C", "2i", 0.2586, 0.3029, 0.001], ["C", "2i", 0.2955, 0.9744, 0.1937], ["C", "2i", 0.2999, 0.4303, 0.1352], ["C", "2i", 0.3821, 0.0941, 0.3153], ["H", "2i", 0.0732, 0.9079, 0.5726], ["H", "2i", 0.1709, 0.5786, 0.4834], ["H", "2i", 0.2306, 0.1225, 0.784], ["H", "2i", 0.2425, 0.7676, 0.4033], ["H", "2i", 0.2464, 0.6095, 0.7766], ["H", "2i", 0.32, 0.3946, 0.9402], ["H", "2i", 0.3195, 0.2312, 0.4957], ["H", "2i", 0.3399, 0.1796, 0.9968], ["H", "2i", 0.3717, 0.5675, 0.389], ["H", "2i", 0.3986, 0.9416, 0.1285], ["H", "2i", 0.4453, 0.8462, 0.6571], ["O", "2i", 0.1454, 0.5395, 0.695], ["O", "2i", 0.2656, 0.7579, 0.9349], ["O", "2i", 0.4782, 0.5278, 0.1956], ["N", "2i", 0.0252, 0.2253, 0.9656]], "relaxed_in": "r²SCAN+rVV10", "starting_structure": "a measured one from the Crystallography Open Database"}, "ground_state": {"method": "r²SCAN+rVV10", "program": "dft", "energy_above_hull_meV_per_atom": 188, "magnetic_order": "none"}, "notes_on_the_results": {"notes": ["Every transition is moved up by 0.76 eV, which makes the least direct gap 3.66 eV, as in HSE06. That is also its band gap.", "The transition across r²SCAN+rVV10's least direct gap, at Γ, is weak: its Kane energy 2|p|²/m is 0.82 eV, as a mean over polarisations. The first transition at that point whose mean Kane energy is 1 eV or more lies 1.32 eV higher. But absorption is strong just above that gap, so the transition across the least direct gap doesn't describe the edge.", "Some polarisation reaches 1 per μm at 3.66 eV, and at 3.93 eV all of them do, a spread of 0.27 eV. The first polarisation lies at 49° from b and the last at 21° from a, 84° apart.", "Up to 11 eV, the mean ε₂, smoothed by 0.1 eV, has 5 peaks, of which the lowest in energy and the most prominent are 2.8 at 4.0 eV, 4.9 at 4.9 eV, 4.1 at 6.0 eV and 2.3 at 7.0 eV."]}, "run_times": {"this_property": ["HSE06 single point with band energies (54 atoms, 24 k-points, bands at 6 k-points): 42 s on 32 vCPUs (Intel Xeon).", "r²SCAN+rVV10 single point with independent-particle optics (54 atoms, 40 k-points, 20-point k-mesh for the optics, 204 bands, k·p interpolation between the k-points): 21 s on 16 vCPUs (AMD EPYC).", "r²SCAN+rVV10 single point with independent-particle optics (54 atoms, 40 k-points, 1 k-point for the optics, 73 empty bands): 34 s on 16 vCPUs (Intel Xeon).", "Together these used 37 vCPU-minutes."]}}